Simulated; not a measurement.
{"formula": "Sr3Cd8Ge4", "space_group": "I4/mmm", "property": "surface energy and work function", "of": {"face": "(0 0 1)", "terminations": ["Sr, with Ge at 1.19 Å beneath it as cut", "Cd, with 2 Cd at 1.75 Å beneath it as cut"]}, "method": {"name": "r²SCAN on a slab", "program": "dft", "known_error": "In our r²SCAN tests, work functions were 0.2 eV too low on average and up to 0.7 (37 faces of 16 crystals), and five elements' mean surface energies within 21% of measurement; compounds' are untested."}, "notes": ["The surface stress is rough: in our test on one face of a metal, it went from 0.8 to 1.9 N/m with the mesh and the thickness.", "The cut breaks 39.2 Sr–Cd (3.51 to 3.92 Å) and 4.9 Cd–Ge (2.65 Å) bonds per nm², for the two new faces together.", "The slab's two sides differ, so its energy and stress are their means, and any pair of numbers is in the order of the terminations.", "The slab is bare and stoichiometric. A learned potential (PET-OMat) chose its cut and starting positions, from which r²SCAN relaxed it, with its middle held. A reconstruction may have been missed, and no other thickness was tried."], "structure": {"cell": {"a": 4.516, "c": 35.941}, "sites": [["Sr", "2a", 0, 0, 0], ["Sr", "4e", 0, 0, 0.3291], ["Cd", "4d", 0, 0.5, 0.25], ["Cd", "4e", 0, 0, 0.1303], ["Cd", "8g", 0, 0.5, 0.0816], ["Ge", "4e", 0, 0, 0.2039], ["Ge", "4e", 0, 0, 0.4651]], "relaxed_in": "r²SCAN", "starting_structure": "a calculated one from the Open Quantum Materials Database", "slab": {"atoms": 15, "thickness_A": 18.0, "surface_cell": {"a": 4.52, "b": 4.52, "gamma": 90.0}}}, "values": {"mean_surface_energy_J_per_m2": 0.82, "work_function_eV": [2.14, 3.5], "mean_tensile_surface_stress_averaged_over_directions_N_per_m": 0.4, "outer_atoms_move_out_from_slab_middle_A": [{"Sr": -0.32}, {"Cd": 0.05}]}, "ground_state": {"method": "r²SCAN", "program": "dft", "energy_above_hull_meV_per_atom": 0, "magnetic_order": "none"}, "notes_on_the_results": {"notes": ["Another cut of this face gives 0.9 J/m², as the mean of its two sides."]}, "run_times": {"this_property": ["The learned potential PET-OMat, first guess at the structure, which DFT may not use (15 atoms): 10 s on 4 vCPUs (AMD EPYC).", "The learned potential PET-OMat, screening and relaxations of candidate slabs, 3 runs (at most 112 atoms): from 57 s (1 face) to 4.9 min (13 faces) on 16 vCPUs (AMD EPYC), summing to 7.5 min.", "r²SCAN relaxation in a fixed cell, 5 runs (cell with vacuum): from 15 s (15 atoms, 64 k-points, 4 steps) to 3.2 min (90 atoms, 8 k-points, 5 steps) on 16 vCPUs (AMD EPYC), summing to 8.8 min.", "r²SCAN single point, 9 runs: from 34 s (15 atoms, 576 k-points) to 3.7 min (15 atoms, 621 k-points) on 16 vCPUs, summing to 18 min.", "r²SCAN single point (15 atoms, 144 k-points, cell with vacuum): 43 s on 4 vCPUs (AMD EPYC).", "Together these used 9.3 vCPU-hours.", "These runs were for 5 cuts of its faces together."]}}